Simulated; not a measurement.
{"formula": "TbPtSi", "space_group": "Pnma", "property": "relaxed structure and formation energy", "method": {"name": "r²SCAN", "program": "our DFT code", "known_error": "On compounds of trivalent lanthanides with 4f in the core in our tests, it missed measured volumes by 1.5% and five formation enthalpies by 0.1 eV per atom on average. Its competing phases and elements may have used one too. Put on one zero, their energies agreed within 0.13 meV per atom in nine of ten, but about one magnetic run in fifty ended in another state."}, "notes": ["A learned potential took the relaxation's first steps, and DFT finished it. No distortion of lower symmetry was looked for, except any that an order of spins or orbitals brings, so the crystal may be unstable against one.", "The values with spin–orbit coupling rest on a further run, with no atom moved. All the others leave it out. In our tests on six compounds, our DFT code and VASP differed by 0.01 eV per atom on average in the coupling's effect on the formation energy. The coupling's change in the states at the Fermi level is from a coarse mesh of k-points, which in our tests left it up to 0.06 per eV per atom off.", "The hull is built from a list of measured and predicted phases of these elements, in the same method. Most of those were relaxed by a learned potential and then loosely by DFT, which in a few left the potential's cell as it was.", "The states at the Fermi level are averaged over about 0.1 eV.", "The formation energy is relative to hcp Tb (taken without spin, though weak 5d moments would lower it by about 20 meV per atom), fcc Pt and diamond Si.", "A real form can lie above another if it is made at high pressure or temperature. DFT can also misrank two forms, as r²SCAN puts rutile above anatase, and hcp Co above bcc.", "Tb is calculated as trivalent, with its 4f electrons held in the core, so their moment and levels are left out. Its PAW file is pslibrary's, regenerated with an added f projector that was set by agreement with VASP.", "Holding 4f in the core leaves false steps in formation energy from one lanthanide to the next. The energy above the hull mostly cancels these steps. A frozen 4f shell overstates the lanthanides' contraction. In our r²SCAN tests against measured cells, insulators' volumes were typically 2% too large with Pr or Nd and 1 to 2% too small with Dy to Tm, against 0.5% too large with Y, La or Lu.", "Its values with spin–orbit coupling are our DFT code's without it, plus the changes that VASP finds in r²SCAN, since our DFT code can't add it with our PAW files that hold 4f electrons in the core."], "structure": {"cell": {"a": 7.037, "b": 4.285, "c": 7.445}, "sites": [["Tb", "4c", 0.004, 0.25, 0.201], ["Pt", "4c", 0.3005, 0.25, 0.9154], ["Si", "4c", 0.1861, 0.25, 0.5877]], "relaxed_in": "r²SCAN", "before_relaxation": {"source": "a calculated one from the Materials Project", "space_group": "Pnma", "cell": {"a": 7.034, "b": 4.291, "c": 7.436}, "sites": [["Tb", "4c", 0.0038, 0.25, 0.2011], ["Pt", "4c", 0.3002, 0.25, 0.9151], ["Si", "4c", 0.1858, 0.25, 0.5866]]}}, "values": {"formation_energy_eV_per_atom": -1.287, "energy_above_hull_meV_per_atom": 11, "band_gap_eV": 0.0, "states_at_fermi_level_per_eV_per_atom": 0.42, "unenhanced_sommerfeld_coefficient_mJ_per_K2_per_mol_of_atoms": 0.99, "density_g_per_cm3": 11.31, "volume_Å3_per_atom": 18.71, "magnetic_order_without_4f_moments": "none", "formation_energy_with_spin_orbit_eV_per_atom": -1.268, "band_gap_with_spin_orbit_eV": 0.0, "states_at_fermi_level_with_spin_orbit_per_eV_per_atom": 0.43, "dimensions_of_bonding": 3, "is_polar": false, "nearest_neighbours_Å": {"Pt–Si": 2.5, "Tb–Si": 2.98}, "neighbours": {"Tb": "6 Si at 2.98 to 3.17 Å, 6 Pt at 2.98 to 3.19 Å and 4 Tb (2 at 3.59 and 2 at 3.68 Å)", "Pt": "4 Si (2 at 2.50, 1 at 2.57 and 1 at 2.71 Å) and 6 Tb at 2.98 to 3.19 Å", "Si": "4 Pt (2 at 2.50, 1 at 2.57 and 1 at 2.71 Å) and 6 Tb at 2.98 to 3.17 Å"}, "shortest_distances_of_other_pairs_Å": {"Si–Si": 3.63, "Pt–Pt": 3.75}, "lowest_mixture_of_other_formulas": [{"formula": "Tb3Pt2Si3", "space_group": "Cmcm", "share_of_atoms": 0.533, "formation_energy_eV_per_atom": -1.197, "structure_is_from": "Alexandria"}, {"formula": "Tb2Pt3Si2", "space_group": "Pbam", "share_of_atoms": 0.467, "formation_energy_eV_per_atom": -1.307, "structure_is_by_analogy": true}], "energy_above_that_mixture_meV_per_atom": -39}, "measured": ["The measured magnetic order is antiferromagnetic, at low temperature (quoted by Gupta and Suresh, arXiv:1408.3238, 2014). The calculation holds the 4f electrons of Tb in the core, and so leaves out their moments.", "The measured Néel temperature is 12.5 K (quoted by Gupta and Suresh, arXiv:1408.3238, 2014). The calculation holds the 4f electrons of Tb in the core, and so leaves out their moments.", "A real order can be non-collinear, or repeat over a longer distance than any of the few arrangements that are calculated.", "Measured: volume 18.48 Å³/atom (diffraction)."], "notes_on_the_results": {"notes": ["The crystal lies 11 meV per atom above another structure of this formula, one from Alexandria in space group Imm2. That structure has a formation energy of −1.298 eV per atom and 18.8 Å³ per atom, and is listed with 18 atoms in its primitive cell. On its own mesh of k-points, that structure's gap is zero in r²SCAN.", "The relaxed crystal is itself among the listed phases, one from the Materials Project, and the Materials Project or the COD lists a sample in its space group.", "No lower state came from starting with parallel or opposed spins."]}, "run_times": {"relaxation_and_ground_state": ["The learned potential PET-OMat, first guess at the structure, which DFT may not use (12 atoms): 8 s on 4 vCPUs (Intel Xeon).", "Our DFT code, r²SCAN single point, 8 runs (12 atoms): from 12 s (144 k-points, light settings) to 32 s (144 k-points, spin-polarised, light settings) on 4 vCPUs (AMD EPYC), summing to 2.6 min.", "Our DFT code, r²SCAN single point, 4 runs: from 9 s (12 atoms, 144 k-points, spin-polarised, light settings) to 23 s (24 atoms, 80 k-points, spin-polarised, light settings) on 16 vCPUs (AMD EPYC), summing to 65 s.", "Our DFT code, r²SCAN relaxation (12 atoms, 168 k-points, 5 steps): 12 s on 16 vCPUs (AMD EPYC).", "Our DFT code, r²SCAN single point with band energies (12 atoms, 192 k-points, bands at 198 k-points): 13 s on 16 vCPUs (AMD EPYC)."]}}